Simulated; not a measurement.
{"formula": "WMoSe2S2", "space_group": "P-6m2", "property": "point defect", "of": {"defect": "Nb on Mo's site"}, "method": {"name": "HSE06 supercell at one k-point, with the atoms held where r²SCAN+rVV10 left them after a search in PBEsol, and corrected for its size", "program": "VASP 6.6.1, with our DFT code for the band gap and the permittivities, and pydefect 0.10.1 for the correction"}, "notes": ["Charges from +1 to −1 were calculated, in a supercell of 54 atoms whose images lie 9.7 Å apart. There, at one mean-value k-point, away from Γ, VASP relaxed ten defect structures with PBEsol, and then, with r²SCAN+rVV10, the best at each charge that the defect held. A relaxation stops, often at its first step in the second functional, once it is predicted to gain under 4 meV more in the first or 8 meV in the second, and that gain is counted. One that runs out of steps may have up to 50 meV left. The size correction (after Kumagai and Oba) uses a static permittivity of 6.1 to 14.9 by axis.", "Where Nb has a partly filled d or f shell, its levels are less sure, since its structures and spins come from semilocal functionals, and a hybrid too can misplace such a shell.", "Each charge's spin was chosen at a k-point that splits degenerate levels, and in PBEsol unless another came close there, so a higher one may be the true one. Only the nearest neighbours are listed, so longer bonds may be left out.", "A shallow level's depth isn't the hybrid's own, since the model takes its mass and permittivity from the study in r²SCAN."], "caution": "Some of these results are doubtful; see the notes after them.", "structure": {"cell": {"a": 3.232, "c": 12.814}, "sites": [["W", "1a", 0, 0, 0], ["Mo", "1d", "1/3", "2/3", 0.5], ["Se", "2g", 0, 0, 0.3687], ["S", "2h", "1/3", "2/3", 0.1204]], "relaxed_in": "r²SCAN+rVV10", "starting_structure": "a calculated one from the Alexandria database"}, "values": {"host_band_gap_eV": 1.25, "stable_charges": [0, -1], "transition_levels": [{"charges": "0/-1", "above_valence_band_eV": 0.09, "below_conduction_band_eV": 1.17, "kind": "shallow acceptor"}]}, "ground_state": {"method": "r²SCAN+rVV10", "program": "our DFT code", "energy_above_hull_meV_per_atom": 13, "magnetic_order": "none"}, "notes_on_the_results": {"notes": ["VASP then ran HSE06 on two of the defect's structures and on the perfect cell, with the atoms held. Those are the states that were stable in r²SCAN or might become so, with any other spin that lay lowest in PBEsol but that neither of the two could hold, and the hybrid hasn't tested any other charge. The valence-band top is the perfect cell's highest level, moved by r²SCAN's step from its k-point to the true top, and the gap of 1.3 eV is HSE06's by our DFT code. These values leave out spin–orbit coupling, which narrows the ground state's gap by 0.04 eV.", "As the Fermi level rises through the gap, the defect's charge goes from 0 to −1. (0/−1) is shallow: no deeper state of its hole was found, and a hydrogen-like model with a calculated band mass of 0.78 free-electron masses binds it by roughly 0.086 eV. No positive state was found to be stable in the gap.", "Counting from the valence-band top, the study from r²SCAN+rVV10's energies, in the same gap, has (0/−1) shallow, about 0.086 eV from the valence-band top by a hydrogen-like model.", "At a charge of −1, it has 6 Se at 2.56 Å, where Mo had 6 Se at 2.51 Å.", "In HSE06 some of the charge is in a band at a charge of 0, so that state is left out.", "These further numbers aren't settled. A state at a charge of 0 isn't counted, since some of the charge is in a band. If it is counted, then by HSE06's own states, at 0 and −1, (0/−1) lies 0.28 eV above the valence-band top. The energy of so spread a hole depends on the cell. At its one k-point, the perfect crystal's highest filled level lies 0.29 eV below the valence-band top, and the hole gains up to 0.13 eV by exchange with itself.", "The remaining notes are on the crystal's structure and ground state.", "At its size, the gap in r²SCAN+rVV10 is typically 20 to 40% too narrow, by our tests, and can be under half the real one."], "on_the_method": {"known_error": "Only two deep acceptors' levels were checked, which were 0.06 and 0.13 eV deeper than measured."}}, "run_times": {"this_property": ["Our DFT code, r²SCAN single point, 2 runs (6 atoms): 3 s (98 k-points) and 6 s (432 k-points) on 4 vCPUs (AMD EPYC).", "Our DFT code, r²SCAN single point with band energies, 3 runs (6 atoms): from 6 s (300 k-points, bands at 12 k-points) to 20 s (300 k-points, bands at 124 k-points) on 4 vCPUs, summing to 35 s.", "Our DFT code, HSE06 single point with band energies (6 atoms, 243 k-points, bands at 2 k-points): 54 s on 16 vCPUs (Intel Xeon).", "Our DFT code, HSE06 single point (6 atoms, 243 k-points): 59 s on 16 vCPUs (AMD EPYC).", "Our DFT code, r²SCAN DFPT Γ-point phonons, permittivity and Born charges with their ground state (6 atoms, 300 k-points, further k-points of its own for the field's response): 19 s on 16 vCPUs (AMD EPYC).", "pydefect, finite-size charge corrections, 10 runs: 2 to 3 s each on 4 vCPUs, summing to 27 s.", "Its runs, timed or not, include those on the perfect crystal, and the semilocal search for the defect's structures."]}}